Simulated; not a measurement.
{"material": "amorphous SiO₂/largely crystalline HfO₂ with an oxide layer of 50% Ge and 50% Pm", "family": "dipole layers between amorphous silica and largely crystalline hafnia", "design": {"dopant": "Pm", "codopant": "Ge", "share": 50}, "added_cations_1e14_per_cm2": {"Ge": 3.63, "Pm": 3.63}, "method": "Learned potentials made this structure. NEP89 quenched the two films, and PET-MAD relaxed them, and then, with every mass set to 25 u, melted the middle of the stack at 5000 K, held it at 3200 K for 4.5 ps, cooled it to 1400 K in 9 ps and then to 100 K, and relaxed it. r²SCAN in our DFT code at 500 eV (PAW, Γ point, dipole correction) then relaxed it for up to 12 steps, towards 0.12 eV/Å. Atoms tagged 0 stayed where the potentials put them, and those tagged 2 moved as one body. The undoped stacks' and crystalline oxides' values were calculated beforehand in our DFT code, with the same PAW files. A threshold shift is the vacuum step of a blank, which is the same stack with a layer of HfO₂, less this stack's. The learned potential is poor for open 4f shells, so it melted La in place of Pm, and only the DFT relaxation tells the two apart. There Pm is trivalent, with its 4f electrons held in the core, so their levels are left out of the gap.", "check_against_measurements": "This method missed its check: for six elements, differences between mean shifts were 0.32 V off, where 0.25 was allowed and predicting no change gives 0.44. That supports a large change's direction, and not its size. The other quantities are unchecked. No measured shift was compared for Ge. No measured shift was compared for Pm.", "limits": "There is no silicon channel, gate metal or fixed charge, and the layer was put at the interface by hand. The potentials have no explicit long-range electrostatics. PET-MAD's energies favour large dipoles more than r²SCAN's do, so it probably exaggerates differences between layers. The slab's free faces can set its gap. The melt's height is fixed by an assumed volume for each oxide, which the added thickness mostly repeats.", "note": "This is one small glass. Its step scatters from glass to glass by 0.6 to 1.2 V, depending on the layer, so only the mean of many is a prediction. A state's shares are as our DFT code divides it among the atoms, and another division would give other shares.", "caution": "Some of these results are doubtful; see the notes after them.", "zero_of_the_shifts": "The blank only adds HfO₂ to HfO₂, which should shift nothing, yet its vacuum step lies 0.26 ± 0.05 V from that of the stack with no layer, for an unknown cause. So the zero of these shifts is unsure by about that much, and those from the blank were mostly more negative than the measured ones. This layer's mean shift is negative from the blank and positive from the stack with no layer, so the calculation doesn't show which way it moves a threshold.", "threshold_shift_of_all_cells_V": {"mean": -0.233, "standard_error": 0.072, "cells": 126, "mean_from_the_stack_with_no_layer": 0.036}, "r2SCAN": {"vacuum_step_hafnia_less_silica_eV": -2.138, "slab_gap_eV": 3.459, "highest_filled_state_shares": {"O": 0.96, "Si": 0.01, "Hf": 0.0, "Pm": 0.01, "Ge": 0.03}, "lowest_empty_state_shares": {"O": 0.42, "Si": 0.0, "Hf": 0.54, "Pm": 0.01, "Ge": 0.03}, "threshold_shift_V": 1.404, "largest_force_left_eV_per_angstrom": 0.214, "dopants": {"Ge": {"effective_coordination_number": 4.4, "oxygen_bond_angstrom": 1.788, "share_of_its_oxygens_on_Si": 0.25, "share_of_its_oxygens_on_Hf": 0.5}, "Pm": {"effective_coordination_number": 5.16, "oxygen_bond_angstrom": 2.368, "share_of_its_oxygens_on_Si": 0.44, "share_of_its_oxygens_on_Hf": 0.5}}, "Si_O_Si_bridges": 41, "oxygens_on_one_Si": 14, "O_O_bonds": 0}, "structure_from_the_learned_potentials": {"cell_angstrom": [10.5, 10.5, 29.0], "elements": "O O Si O O O O O O O Si O O O Si Si O O Si Si O O Si Si O O Si O Si Si O Si Si Si Si Si O Si Si O Si O Si O O O O O Si O O O O O O Si O O O O O O O Si O O Si O O O O O O Hf Hf Hf O O O Hf O O O O O Hf O O O Hf Hf Hf O O O Hf O O O O O Hf O O O O O O O Hf O O O O Hf O Hf O O Hf Hf O O O Hf O O O O O Hf O Hf Hf Hf Hf O Hf O O O Hf O Hf Pm O O Ge O Pm O O O O Ge O O O O Pm Pm Ge O O O Ge", "tags": "1010001011010010111101101000001110001111111110101111000010000010000101112211222121112211111212222121121221212212111112122111222222211112111222211111111111111111111111", "positions_angstrom": [[8.819, 8.854, 9.965], [10.096, 2.97, 5.945], [1.687, 9.633, 10.885], [10.276, 7.886, 8.068], [8.275, 9.634, 7.425], [0.673, 5.413, 7.187], [8.342, 5.15, 10.158], [6.567, 9.819, 5.28], [1.007, 6.235, 9.614], [3.164, 10.333, 10.994], [7.968, 6.648, 6.294], [4.6, 0.84, 12.868], [10.433, 0.871, 7.49], [6.603, 4.826, 8.286], [9.711, 5.86, 16.547], [10.237, 1.318, 5.935], [3.91, 3.488, 13.578], [6.866, 2.323, 12.518], [7.259, 1.553, 11.154], [1.333, 4.888, 10.45], [8.426, 7.992, 5.438], [3.374, 2.403, 11.229], [4.741, 0.048, 11.46], [3.906, 7.888, 7.844], [4.243, 6.678, 11.404], [9.047, 0.356, 5.311], [1.273, 0.52, 8.321], [5.052, 3.951, 6.465], [8.095, 9.594, 5.812], [8.754, 8.41, 8.377], [5.861, 4.483, 10.815], [5.107, 7.771, 10.568], [3.126, 2.678, 9.63], [2.573, 0.771, 5.781], [4.541, 2.48, 6.915], [5.128, 10.182, 5.945], [1.841, 8.174, 11.572], [1.906, 1.388, 15.304], [9.225, 9.576, 11.413], [9.04, 8.782, 12.812], [6.754, 5.342, 9.832], [5.384, 9.042, 11.544], [3.535, 2.103, 12.862], [2.551, 4.196, 9.619], [1.799, 5.37, 11.936], [2.347, 10.496, 7.216], [8.237, 0.345, 11.548], [4.578, 6.407, 7.695], [9.149, 3.775, 9.887], [0.061, 3.896, 10.7], [6.413, 6.952, 10.104], [8.164, 2.518, 10.202], [7.896, 7.128, 7.863], [5.435, 1.147, 6.627], [3.135, 2.264, 6.119], [9.962, 4.317, 6.907], [0.279, 10.177, 11.526], [4.354, 2.448, 8.522], [2.32, 7.533, 7.605], [6.473, 6.124, 5.937], [8.878, 5.3, 6.184], [1.109, 0.936, 5.1], [4.221, 8.368, 9.349], [0.96, 6.769, 8.081], [9.624, 3.639, 8.354], [4.681, 8.892, 6.83], [5.628, 5.337, 7.088], [1.855, 1.784, 9.129], [3.78, 10.468, 5.021], [5.654, 5.395, 15.509], [2.29, 1.446, 13.723], [1.261, 9.748, 9.321], [5.758, 5.676, 21.968], [7.012, 2.174, 23.55], [6.736, 1.165, 16.558], [5.647, 2.076, 19.64], [8.481, 5.678, 22.155], [5.758, 2.175, 21.967], [5.72, 0.425, 23.924], [3.343, 0.217, 18.238], [5.719, 7.431, 23.924], [1.772, 7.358, 20.064], [3.132, 2.251, 18.964], [7.065, 9.92, 15.595], [0.466, 3.927, 23.916], [9.597, 7.426, 22.443], [2.263, 5.501, 18.4], [9.837, 7.394, 20.336], [9.898, 0.739, 20.313], [10.028, 2.45, 16.342], [8.735, 2.177, 19.434], [7.014, 9.173, 23.55], [5.261, 0.937, 17.87], [3.233, 2.177, 22.164], [5.761, 9.172, 21.966], [9.595, 3.926, 22.442], [0.466, 0.426, 23.917], [7.246, 7.288, 20.121], [8.482, 9.176, 22.156], [6.174, 5.8, 18.089], [1.456, 2.929, 15.75], [4.345, 7.429, 22.454], [7.713, 4.507, 13.763], [8.162, 7.425, 23.972], [2.907, 3.927, 23.976], [4.626, 7.409, 20.223], [5.719, 3.929, 23.925], [4.676, 4.124, 20.076], [8.16, 3.926, 23.968], [1.757, 9.175, 23.549], [8.535, 7.052, 16.51], [0.465, 7.426, 23.917], [0.536, 6.285, 15.781], [1.987, 4.019, 20.273], [6.438, 5.441, 20.047], [8.517, 1.508, 17.455], [1.19, 2.126, 20.014], [0.508, 5.67, 21.96], [9.901, 3.805, 20.329], [1.759, 5.674, 23.548], [7.014, 5.676, 23.549], [2.087, 9.031, 18.182], [0.169, 2.389, 18.319], [7.201, 0.895, 19.793], [9.596, 0.427, 22.444], [3.23, 9.179, 22.164], [2.906, 0.427, 23.979], [3.231, 5.678, 22.162], [0.505, 2.174, 21.962], [8.162, 0.425, 23.971], [4.346, 0.427, 22.455], [9.884, 9.136, 18.338], [8.664, 7.664, 18.596], [0.72, 9.136, 19.78], [3.237, 7.454, 18.604], [4.347, 3.929, 22.452], [6.457, 3.087, 17.788], [0.644, 5.627, 19.86], [9.912, 5.926, 18.229], [0.507, 9.172, 21.962], [8.478, 2.176, 22.155], [1.759, 2.176, 23.548], [2.905, 7.427, 23.977], [5.923, 9.063, 19.81], [5.564, 4.962, 12.979], [7.093, 8.86, 18.179], [2.955, 0.732, 16.344], [7.563, 2.842, 14.051], [7.27, 3.624, 20.092], [5.899, 7.776, 16.366], [9.31, 4.303, 16.298], [4.59, 9.013, 18.257], [1.954, 0.284, 19.889], [5.847, 0.912, 10.58], [5.729, 4.441, 16.947], [4.656, 0.318, 20.282], [0.456, 0.63, 15.538], [6.242, 2.511, 15.209], [8.764, 1.767, 14.771], [2.614, 5.289, 15.554], [9.223, 9.597, 14.867], [3.243, 4.053, 18.917], [3.778, 7.0, 16.753], [4.009, 4.079, 17.269], [3.288, 6.725, 13.862], [2.7, 6.836, 12.258]]}, "structure_after_r2SCAN": {"cell_angstrom": [10.5, 10.5, 29.0], "elements": "O O Si O O O O O O O Si O O O Si Si O O Si Si O O Si Si O O Si O Si Si O Si Si Si Si Si O Si Si O Si O Si O O O O O Si O O O O O O Si O O O O O O O Si O O Si O O O O O O Hf Hf Hf O O O Hf O O O O O Hf O O O Hf Hf Hf O O O Hf O O O O O Hf O O O O O O O Hf O O O O Hf O Hf O O Hf Hf O O O Hf O O O O O Hf O Hf Hf Hf Hf O Hf O O O Hf O Hf Pm O O Ge O Pm O O O O Ge O O O O Pm Pm Ge O O O Ge", "tags": "1010001011010010111101101000001110001111111110101111000010000010000101112211222121112211111212222121121221212212111112122111222222211112111222211111111111111111111111", "positions_angstrom": [[8.795, 8.857, 9.958], [10.096, 2.97, 5.945], [1.635, 9.651, 10.896], [10.276, 7.886, 8.068], [8.275, 9.634, 7.425], [0.673, 5.413, 7.187], [8.325, 5.124, 10.159], [6.567, 9.819, 5.28], [0.988, 6.234, 9.617], [3.122, 10.329, 10.999], [7.968, 6.648, 6.294], [4.548, 0.821, 12.865], [10.433, 0.871, 7.49], [6.603, 4.826, 8.286], [9.606, 5.704, 16.068], [10.237, 1.318, 5.935], [3.744, 3.436, 13.564], [6.698, 2.31, 12.419], [7.201, 1.509, 11.105], [1.284, 4.862, 10.422], [8.426, 7.992, 5.438], [3.431, 2.417, 11.163], [4.7, -0.0, 11.462], [3.906, 7.888, 7.844], [4.157, 6.62, 11.235], [9.047, 0.356, 5.311], [1.273, 0.52, 8.321], [5.052, 3.951, 6.465], [8.095, 9.594, 5.812], [8.754, 8.41, 8.377], [5.796, 4.448, 10.734], [5.092, 7.754, 10.537], [3.118, 2.689, 9.587], [2.573, 0.771, 5.781], [4.541, 2.48, 6.915], [5.128, 10.182, 5.945], [1.791, 8.202, 11.627], [1.678, 1.271, 14.954], [9.18, 9.56, 11.419], [9.021, 8.711, 12.785], [6.744, 5.327, 9.831], [5.3, 8.974, 11.602], [3.458, 2.065, 12.765], [2.512, 4.193, 9.59], [1.756, 5.343, 11.91], [2.347, 10.496, 7.216], [8.183, 0.324, 11.566], [4.578, 6.407, 7.695], [9.116, 3.746, 9.877], [0.028, 3.863, 10.698], [6.415, 6.94, 10.129], [8.136, 2.477, 10.178], [7.896, 7.128, 7.863], [5.435, 1.147, 6.627], [3.135, 2.264, 6.119], [9.962, 4.317, 6.907], [0.222, 10.187, 11.511], [4.354, 2.448, 8.522], [2.32, 7.533, 7.605], [6.473, 6.124, 5.937], [8.878, 5.3, 6.184], [1.109, 0.936, 5.1], [4.253, 8.416, 9.326], [0.96, 6.769, 8.081], [9.624, 3.639, 8.354], [4.681, 8.892, 6.83], [5.628, 5.337, 7.088], [1.849, 1.784, 9.126], [3.78, 10.468, 5.021], [5.597, 5.431, 15.134], [2.116, 1.365, 13.395], [1.246, 9.75, 9.324], [5.611, 5.518, 21.501], [6.866, 2.017, 23.083], [6.639, 1.109, 16.104], [5.498, 1.928, 19.2], [8.334, 5.521, 21.688], [5.611, 2.017, 21.501], [5.574, 0.268, 23.458], [3.219, 0.062, 17.812], [5.572, 7.273, 23.457], [1.606, 7.189, 19.584], [2.98, 2.112, 18.488], [6.915, 9.814, 15.25], [0.319, 3.769, 23.449], [9.45, 7.269, 21.976], [2.123, 5.309, 17.896], [9.684, 7.24, 19.865], [9.742, 0.58, 19.85], [9.838, 2.347, 15.973], [8.542, 2.035, 19.027], [6.868, 9.015, 23.083], [5.134, 0.811, 17.381], [3.086, 2.02, 21.697], [5.614, 9.014, 21.499], [9.448, 3.769, 21.975], [0.32, 0.268, 23.45], [7.106, 7.141, 19.713], [8.336, 9.018, 21.689], [6.275, 5.621, 17.589], [1.279, 2.811, 15.431], [4.198, 7.272, 21.987], [7.567, 4.696, 13.316], [8.015, 7.267, 23.506], [2.76, 3.769, 23.509], [4.49, 7.233, 19.75], [5.572, 3.771, 23.458], [4.541, 3.987, 19.611], [8.013, 3.769, 23.501], [1.61, 9.018, 23.082], [8.536, 7.001, 15.984], [0.318, 7.269, 23.45], [0.488, 5.969, 15.335], [1.867, 3.876, 19.815], [6.302, 5.29, 19.58], [8.386, 1.261, 17.072], [1.039, 2.0, 19.554], [0.362, 5.513, 21.493], [9.766, 3.66, 19.887], [1.612, 5.517, 23.081], [6.867, 5.519, 23.082], [1.94, 8.887, 17.724], [-0.032, 2.309, 17.91], [7.032, 0.722, 19.396], [9.449, 0.27, 21.977], [3.083, 9.021, 21.697], [2.759, 0.27, 23.512], [3.084, 5.52, 21.695], [0.358, 2.017, 21.495], [8.015, 0.268, 23.504], [4.2, 0.27, 21.988], [9.728, 8.931, 17.819], [8.508, 7.451, 18.154], [0.557, 8.988, 19.282], [3.093, 7.31, 18.16], [4.2, 3.771, 21.986], [6.428, 2.914, 17.516], [0.511, 5.449, 19.387], [9.775, 5.757, 17.753], [0.36, 9.014, 21.495], [8.332, 2.018, 21.688], [1.612, 2.018, 23.081], [2.758, 7.269, 23.51], [5.798, 8.908, 19.337], [5.286, 4.947, 12.792], [6.95, 8.634, 17.72], [2.73, 0.578, 15.952], [7.483, 3.078, 13.781], [7.138, 3.498, 19.778], [5.746, 7.599, 15.98], [9.045, 4.19, 15.848], [4.454, 8.86, 17.798], [1.786, 0.144, 19.417], [5.806, 0.812, 10.541], [5.769, 4.218, 16.414], [4.484, 0.157, 19.803], [0.211, 0.54, 15.15], [6.156, 2.88, 15.072], [8.437, 1.807, 14.535], [2.571, 5.075, 15.244], [9.086, 9.259, 14.89], [3.14, 3.902, 18.434], [3.665, 6.818, 16.368], [4.024, 3.955, 16.839], [3.396, 6.576, 13.693], [2.658, 6.818, 12.162]]}, "notes_on_the_results": {"known_limit": "Where our DFT code holds a lanthanide's 4f shell in the core, it uses pslibrary's PAW files with an added f projector. That projector was set by agreement with VASP, so a repeat in VASP isn't wholly independent. "}, "run_times": ["melt and quench of 2 cells with the learned potential PET-MAD, 64 runs (166 atoms): 2,229 to 7,440 s each on 4 vCPUs (AMD EPYC, Intel Xeon).", "r²SCAN relaxation in our DFT code, 127 runs (166 atoms): 146 to 2,264 s each on 16 vCPUs (AMD EPYC, Intel Xeon).", "HSE06 single point in our DFT code, 4 runs (166 atoms): 524 to 1,050 s each on 16 vCPUs (AMD EPYC, Intel Xeon)."]}